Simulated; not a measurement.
{"formula": "Y5Al2Sb", "space_group": "I4/mcm", "property": "magnetic ground state among collinear orders", "method": {"name": "r²SCAN", "program": "dft", "known_error": "On metals with no moment on V to Ni or in an f shell in our tests, it told rightly whether a magnet has a net moment or is an antiferromagnet in 4 of 7, gave moments to 7 of 18 that have no magnetic order, and made weak magnets' moments several times too large. Its competing phases and elements may have used any of our builds. Put on one zero, their energies agreed within 0.13 meV per atom in nine of ten, but about one magnetic run in fifty ended in another state."}, "notes": ["The moments are spins alone, and a site's is that within a sphere whose radius is about 0.4 of its atom's shortest bond.", "A label such as Y1 counts that element's sites, in the structure's order.", "The values with spin–orbit coupling rest on a further run, with no atom moved and the spins started along c. All the others leave it out.", "The polarisation is averaged over about 0.1 eV."], "caution": "Some of these results are doubtful; see the notes after them.", "values": {"magnetic_order": "ferromagnetic", "kind_of_order_is_decided_in_this_method": false, "net_moment_μB_per_formula_unit": 1.88, "magnetisation_T": 0.1, "site_moments_μB": {"Y1": 0.25, "Y2": 0.15, "Sb": -0.04}, "spin_polarisation_at_fermi_level_percent": 55, "with_spin_orbit": {"sizes_of_spin_moments_μB": {"Y": 0.18}, "net_spin_moment_μB_per_formula_unit": 2.0}, "without_it_on_the_same_k_points": {"sizes_of_spin_moments_μB": {"Y": 0.18}, "net_spin_moment_μB_per_formula_unit": 2.0}, "list_of_orders": [{"order": "parallel spins", "energy_meV_per_magnetic_atom": 0}, {"order": "spins opposed in all of the Y2–Y2 pairs at 3.99 Å (0.2 μB on only 4/5 of the Y)", "energy_meV_per_magnetic_atom": 4.3}, {"order": "spins opposed in all of the Y1–Y1 pairs at 6.82 Å (0.2 μB on only 1/5 of the Y)", "energy_meV_per_magnetic_atom": 6.4}]}, "structure": {"cell": {"a": 7.991, "c": 13.643}, "sites": [["Y", "4c", 0, 0, 0], ["Y", "16l", 0.163, 0.663, 0.1463], ["Al", "8h", 0.3738, 0.8738, 0], ["Sb", "4a", 0, 0, 0.25]], "relaxed_in": "r²SCAN", "starting_structure": "a calculated one from the Alexandria database"}, "ground_state": {"method": "r²SCAN", "program": "dft", "energy_above_hull_meV_per_atom": 21}, "notes_on_the_results": {"notes": ["By their coarse meshes of k-points, the list's energies can be several meV off.", "The crystal lies 21 meV per atom above another structure of this formula, one from our own calculations in space group Cmcm.", "The magnetic order is undecided, since the lowest states are too close to rank with confidence. The values are for one of them. DFT often gives a metal weak moments that the real one lacks, so this one's may not be real.", "This is the lowest state found from 15 collinear starts. The list's distances and energies, per Y, are from rougher runs with fewer k-points, on the structure relaxed from parallel spins. The list leaves out the state without moments, which lies at +9.6."]}}